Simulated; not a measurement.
{"material": "amorphous Si₆₇N₃₃ at 2.327 g/cm³", "family": "covalent amorphous films", "design": {"base": "Si", "second": "N", "second_percent": 33, "third": null, "third_percent": 0, "fourth": null, "fourth_percent": 0, "packing": 88}, "nominal_atomic_percent": {"N": 33.0, "Si": 67.0}, "method": "One cell of this glass, which learned potentials quenched from the melt and DFT then relaxed. One cell's values scatter about the glass's. Springs hindered gas molecules from forming while it was hot, and where there is Si they also hinder any O from bonding to C or H. The density is an input. So fast a quench leaves far more dangling bonds than a real film has, and the composition may really crystallise or unmix. VASP then calculated the cells in r²SCAN+rVV10 at one k-point, without spin. A cell counts as relaxed if no force is over 0.15 eV/Å. A learned potential proposes how the ions follow a strain or a field, and directions in which it slides are pinned. That can leave one cell's modulus a fifth too high. The moduli are Voigt's averages, an upper bound. Neighbours are counted within 0.4 Å of the sum of their covalent radii but not across four-membered rings, and their means are over the atoms other than hydrogen. The mean bond length averages each kind of bond's median, and leaves out bonds to hydrogen. The formation energy is from the elements' crystals and molecules, whose runs had their own cutoff and k-meshes, with no correction. The electrons' responses are plain r²SCAN's. The spectrum is of independent electrons on a finer mesh, with the empty bands raised by HSE06's shift. The index is at 633 nm, from ε∞ in a finite field, with that spectrum's dispersion. A defect's absorption can pull a cell's index below √ε∞.", "check_against_measurements": {"summary": "Against measurements on deposited films, at their measured densities, this method's mean error, and its root-mean-square error in a change, were: Young's modulus 15% high and 31% (9 cases, and 4 with no value); index 31% high and 76% (10 cases, and 7 with no value); dielectric constant κ 4% low and 23% (13 cases, and 1 with no value). Over amorphous materials of all sorts, they were 1% high and 2% for 50 bond lengths, and 1% high and 13% for 53 coordination numbers. The index did no better than predicting no change. No formation energy or thermal conductivity was compared.", "properties": {"Young's modulus": {"bar": "missed, with an error in a change of 31%, against a bar of 22% and 143% for predicting no change", "least_change_taken_as_resolved": "37%"}, "dielectric constant κ": {"bar": "missed, with an error in a change of 23%, against a bar of 15% and 40% for predicting no change", "least_change_taken_as_resolved": "27%"}, "mean bond length": {"bar": "missed, with an error in a change of 2.7% among films, against a bar of 2% and 22% for predicting no change", "least_change_taken_as_resolved": "4%"}, "mean coordination number": {"bar": "missed, with an error in a change of 13% (15% among films), against a bar of 10% and 69% for predicting no change", "least_change_taken_as_resolved": "17%"}}, "failed": {"refractive index": "an error in a change of 76%, against a bar of 3.5% and 18% for predicting no change"}}, "atoms_in_the_cell": {"N": 32, "Si": 65}, "density_g_per_cm3": 2.327, "youngs_modulus_gpa": 139.807, "mean_coordination": 3.567, "mean_bond_length_angstrom": 2.046, "formation_energy_ev_per_atom": -0.414, "pressure_gpa": -5.095, "bulk_modulus_gpa": 79.156, "shear_modulus_gpa": 57.981, "failures": [], "structure_from_the_learned_potential": {"cubic_cell_side_angstrom": 11.751, "positions_angstrom": {"N": [[7.987, 1.58, 3.83], [11.44, 7.909, 3.459], [11.356, 10.611, 6.98], [1.37, 8.494, 7.872], [2.632, 6.1, 11.468], [1.279, 9.955, 2.26], [4.105, 10.778, 2.121], [10.204, 6.135, 1.592], [6.389, 11.381, 3.767], [7.351, 6.32, 2.726], [0.991, 10.072, 10.992], [6.274, 1.59, 1.535], [8.685, 8.525, 3.86], [3.104, 8.898, 0.341], [1.331, 9.57, 5.12], [9.622, 5.944, 4.358], [3.631, 7.792, 9.527], [3.192, 10.517, 8.924], [10.064, 9.055, 1.507], [3.09, 11.699, 11.469], [4.266, 9.681, 4.628], [0.967, 0.449, 9.279], [6.154, 8.833, 2.464], [10.595, 10.43, 4.036], [6.195, 7.655, 5.074], [5.187, 7.092, 0.178], [5.576, 9.922, 11.66], [4.159, 8.3, 7.125], [8.398, 4.08, 2.4], [10.85, 7.93, 6.15], [8.461, 11.195, 1.982], [0.565, 7.71, 0.694]], "Si": [[0.895, 3.777, 2.126], [3.002, 8.889, 8.344], [8.7, 11.372, 0.229], [10.115, 7.607, 4.572], [5.812, 5.442, 11.703], [2.485, 11.231, 2.67], [7.937, 7.854, 11.027], [8.984, 5.689, 2.751], [4.91, 8.474, 5.62], [9.045, 2.917, 3.544], [0.925, 6.434, 11.284], [5.319, 2.807, 2.602], [0.396, 9.115, 6.549], [2.066, 11.155, 10.146], [10.788, 3.241, 8.745], [11.304, 4.633, 6.87], [3.458, 0.694, 6.212], [7.495, 4.757, 6.641], [6.645, 11.029, 10.829], [6.356, 1.528, 11.396], [11.689, 1.438, 5.116], [9.702, 3.883, 10.816], [10.425, 11.283, 5.62], [1.861, 4.532, 5.999], [3.647, 7.499, 11.241], [7.288, 0.557, 2.599], [11.267, 11.354, 8.592], [11.225, 2.139, 2.956], [3.72, 4.892, 7.646], [11.323, 9.568, 10.098], [10.56, 6.773, 7.5], [6.745, 4.739, 2.135], [0.083, 1.846, 0.658], [8.27, 6.356, 8.135], [9.479, 4.469, 5.335], [1.646, 2.236, 6.486], [0.346, 9.5, 3.668], [6.893, 8.109, 8.859], [6.177, 8.457, 0.723], [9.33, 9.876, 2.876], [7.943, 5.551, 10.407], [9.634, 9.349, 11.593], [4.023, 10.376, 0.452], [5.267, 10.152, 3.234], [4.459, 11.61, 8.257], [9.482, 1.216, 8.548], [3.156, 3.133, 1.508], [6.921, 0.791, 5.031], [6.682, 10.54, 8.42], [5.007, 2.004, 9.315], [11.011, 7.638, 1.812], [5.559, 3.473, 7.074], [3.112, 3.389, 9.426], [3.518, 4.574, 11.408], [4.724, 7.092, 8.345], [1.444, 9.183, 0.684], [7.05, 7.81, 3.613], [0.3, 7.616, 9.097], [2.759, 10.609, 4.898], [1.13, 2.134, 8.812], [11.163, 4.939, 0.646], [5.06, 2.127, 5.136], [2.283, 1.038, 0.936], [8.687, 1.706, 10.831], [8.266, 11.735, 6.846]]}}, "structure_relaxed_by_dft": {"cubic_cell_side_angstrom": 11.751, "positions_angstrom": {"N": [[7.95, 1.595, 3.82], [11.451, 7.93, 3.459], [11.365, 10.623, 6.972], [1.382, 8.499, 7.872], [2.618, 6.115, 11.47], [1.292, 9.976, 2.263], [4.121, 10.754, 2.123], [10.199, 6.172, 1.576], [6.382, 11.381, 3.763], [7.348, 6.322, 2.725], [1.018, 10.05, 10.97], [6.256, 1.603, 1.532], [8.703, 8.519, 3.849], [3.116, 8.904, 0.355], [1.342, 9.592, 5.119], [9.626, 5.946, 4.342], [3.642, 7.81, 9.544], [3.196, 10.535, 8.918], [10.083, 9.087, 1.514], [3.101, 11.689, 11.473], [4.277, 9.671, 4.634], [0.953, 0.451, 9.287], [6.166, 8.827, 2.477], [10.596, 10.447, 4.066], [6.224, 7.671, 5.086], [5.187, 7.094, 0.196], [5.599, 9.917, 11.661], [4.172, 8.283, 7.136], [8.407, 4.09, 2.366], [10.868, 7.922, 6.147], [8.455, 11.203, 1.968], [0.57, 7.734, 0.69]], "Si": [[0.819, 3.629, 1.886], [3.01, 8.897, 8.35], [8.708, 11.391, 0.213], [10.129, 7.609, 4.567], [5.817, 5.45, 11.684], [2.513, 11.235, 2.658], [7.941, 7.869, 11.053], [8.988, 5.699, 2.73], [4.929, 8.474, 5.635], [9.025, 2.911, 3.512], [0.918, 6.469, 11.259], [5.306, 2.82, 2.628], [0.41, 9.124, 6.547], [2.071, 11.163, 10.149], [10.726, 3.232, 8.719], [11.303, 4.574, 6.825], [3.469, 0.69, 6.215], [7.536, 4.704, 6.703], [6.65, 11.031, 10.813], [6.326, 1.527, 11.418], [11.571, 1.615, 5.187], [9.683, 3.905, 10.794], [10.393, 11.305, 5.643], [1.91, 4.515, 6.013], [3.648, 7.511, 11.257], [7.274, 0.558, 2.587], [11.264, 11.338, 8.597], [11.184, 2.112, 2.973], [3.746, 4.865, 7.685], [11.335, 9.546, 10.105], [10.58, 6.741, 7.471], [6.754, 4.746, 2.124], [0.046, 1.62, 0.72], [8.291, 6.372, 8.132], [9.463, 4.454, 5.295], [1.673, 2.199, 6.492], [0.35, 9.524, 3.67], [6.895, 8.107, 8.88], [6.189, 8.448, 0.744], [9.337, 9.891, 2.881], [7.957, 5.58, 10.404], [9.647, 9.36, 11.6], [4.043, 10.374, 0.452], [5.276, 10.143, 3.24], [4.468, 11.613, 8.248], [9.455, 1.195, 8.581], [3.18, 3.126, 1.482], [6.906, 0.789, 5.024], [6.676, 10.516, 8.416], [4.952, 2.006, 9.347], [11.025, 7.667, 1.812], [5.569, 3.45, 7.106], [3.055, 3.382, 9.467], [3.518, 4.595, 11.41], [4.723, 7.074, 8.375], [1.454, 9.203, 0.688], [7.067, 7.809, 3.616], [0.318, 7.604, 9.076], [2.782, 10.606, 4.901], [1.103, 2.137, 8.795], [11.125, 4.986, 0.595], [5.067, 2.13, 5.154], [2.321, 1.04, 0.929], [8.665, 1.731, 10.856], [8.228, 11.737, 6.86]]}}, "run_times": ["melt and quenches on learned NEPs in LAMMPS, and an anneal on PET-MAD-S 1.6, 6 runs (97 to 103 atoms): 5,443 to 5,944 s each on 4 vCPUs (AMD EPYC).", "r²SCAN+rVV10 relaxation in VASP, 6 runs (97 to 103 atoms): 236 to 1,333 s each on 16 vCPUs (AMD EPYC).", "r²SCAN response to a field in VASP, with no result, 2 runs: 71 to 148 s each on 16 vCPUs (AMD EPYC).", "r²SCAN+rVV10 elastic constants in VASP, 6 runs (97 to 103 atoms): 792 to 1,561 s each on 16 vCPUs (AMD EPYC, Intel Xeon).", "HSE06 levels in VASP, 4 runs (97 to 103 atoms): 103 to 167 s each on 16 vCPUs (AMD EPYC, Intel Xeon).", "r²SCAN optical spectrum in VASP, 4 runs (97 to 103 atoms): 357 to 921 s each on 16 vCPUs (AMD EPYC, Intel Xeon).", "r²SCAN response to a field in VASP, 2 runs (103 atoms): 1,175 to 6,737 s each on 16 vCPUs (AMD EPYC).", "r²SCAN+rVV10 force constants in VASP (103 atoms): 985 s on 16 vCPUs (AMD EPYC).", "a step, with no result: 8,145 s on 16 vCPUs (AMD EPYC)."]}